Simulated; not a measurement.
{"formula": "La5AuSe4", "space_group": "Immm", "property": "surface energy and work function", "of": {"face": "(0 0 1)", "terminations": ["half a plane of LaSe, with LaSe at 2.17 Å, LaSe at 4.34 Å and LaAu at 6.53 Å beneath it as cut", "half a plane of LaSe, with LaSe at 2.17 Å and LaAu at 4.35 Å beneath it as cut"]}, "method": {"name": "r²SCAN+rVV10 on a slab", "program": "dft", "known_error": "In our r²SCAN tests, work functions were 0.2 eV too low on average and up to 0.7 (37 faces of 16 crystals), and five elements' mean surface energies within 21% of measurement; compounds' are untested."}, "notes": ["The surface stress is rough: in our test on one face of a metal, it went from 0.8 to 1.9 N/m with the mesh and the thickness.", "The cut leaves half of one plane on each side, and a face that ends in a whole plane can have very different values.", "The cut breaks 15.2 La–Se (3.02 to 3.07 Å) bonds per nm², for the two new faces together.", "The slab's two sides differ, so its energy and stress are their means, and any pair of numbers is in the order of the terminations.", "The slab is bare and stoichiometric. A learned potential (PET-OMat) chose its cut and starting positions, from which r²SCAN+rVV10 relaxed it, with its middle held. A reconstruction may have been missed, and no other thickness was tried.", "The values leave out spin–orbit coupling."], "structure": {"cell": {"a": 4.279, "b": 6.144, "c": 21.75}, "sites": [["La", "2a", 0, 0, 0], ["La", "4i", 0, 0, 0.199], ["La", "4i", 0, 0, 0.4002], ["Au", "2d", 0.5, 0, 0.5], ["Se", "4j", 0.5, 0, 0.1011], ["Se", "4j", 0.5, 0, 0.299]], "relaxed_in": "r²SCAN+rVV10", "starting_structure": "a calculated one from the Alexandria database", "slab": {"atoms": 20, "thickness_A": 10.9, "surface_cell": {"a": 6.14, "b": 8.56, "gamma": 90.0}}}, "values": {"mean_surface_energy_J_per_m2": 1.03, "work_function_eV": [2.21, 2.48], "mean_tensile_surface_stress_averaged_over_directions_N_per_m": 0.9, "outer_atoms_move_out_from_slab_middle_A": [{"La": -0.32, "Se": 0.06}, {"La": -0.28, "Se": 0.05}]}, "ground_state": {"method": "r²SCAN+rVV10", "program": "dft", "energy_above_hull_meV_per_atom": 24, "magnetic_order": "none"}, "notes_on_the_results": {"notes": ["Another cut of this face gives 1.08 J/m², as the mean of its two sides.", "Another cut of this face gives 1.12 J/m², as the mean of its two sides.", "Another cut of this face gives 1.2 J/m²."]}, "run_times": {"this_property": ["The learned potential PET-OMat, first guess at the structure, which DFT may not use (10 atoms): 8 s on 4 vCPUs (AMD EPYC).", "The learned potential PET-OMat, screening and relaxations of candidate slabs, 3 runs (at most 112 atoms): from 25 s (1 face) to 3.8 min (14 faces) on 16 vCPUs, summing to 5.2 min.", "r²SCAN+rVV10 relaxation in a fixed cell, 7 runs (cell with vacuum): from 19 s (10 atoms, 54 k-points, 5 steps) to 2.1 min (60 atoms, 18 k-points, 5 steps) on 16 vCPUs, summing to 9.2 min.", "r²SCAN+rVV10 single point, 12 runs: from 28 s (10 atoms, 702 k-points) to 2.5 min (20 atoms, 378 k-points) on 16 vCPUs, summing to 12 min.", "Together these used 7.2 vCPU-hours.", "These runs were for 7 cuts of its faces together."]}}